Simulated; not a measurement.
{"formula": "Hf2N2S", "space_group": "P-3m1", "property": "point defect", "of": {"defect": "N vacancy"}, "method": {"name": "r²SCAN supercell at one k-point, searched from several starting structures in PBEsol, relaxed in VASP, given its energies by single points in our DFT code, corrected for its size, and set against HSE06's band edges", "program": "VASP 6.6.1 for the supercells' structures, with our DFT code for their energies, our DFT code for the band edges and the permittivity, and pydefect 0.10.1 for the correction", "known_error": "Seven anion vacancies' levels were 0.6 eV from measured ones on average; formation energies were 0.5 eV off for Schottky and Frenkel pairs, nearly all in halides, and a like calculation of neutral oxygen vacancies was 0.8 eV off. All those tests but the oxygen vacancies' had VASP's energies for the supercells, and not our DFT code's. The cells weren't relaxed again in our DFT code, which would usually change the energies only slightly. A capture's relaxation and emission peak are more sensitive to that."}, "notes": ["Charges from +3 to +1 were calculated, in a supercell of 60 atoms whose images lie 9.6 Å apart. There, at one mean-value k-point, away from Γ, VASP relaxed five defect structures with PBEsol, and then, with r²SCAN, the best at each charge that the defect held. A relaxation stops, often at its first step in the second functional, once it is predicted to gain under 4 meV more in the first or 8 meV in the second, and that gain is counted. One that runs out of steps may have up to 50 meV left. The size correction (after Kumagai and Oba) uses a static permittivity of 21 to 25 by axis.", "The remaining notes are on the crystal's structure and ground state.", "A real form can lie above another if it is made at high pressure or temperature. DFT can also misrank two forms, as r²SCAN puts rutile above anatase, and hcp Co above bcc.", "The gap in r²SCAN is typically 20 to 30% too narrow, by our tests."], "caution": "Some of these results are doubtful; see the notes after them.", "values": {"host_band_gap_eV": 1.76, "stable_charges": [3, 2, 1, 0], "further_charges_may_be_stable": true, "transition_levels": [{"charges": "+3/+2", "above_valence_band_eV": 0.36, "below_conduction_band_eV": 1.4}, {"charges": "+2/+1", "above_valence_band_eV": 0.57, "below_conduction_band_eV": 1.19}, {"charges": "+1/0", "above_valence_band_eV": 1.75, "below_conduction_band_eV": 0.01, "kind": "shallow donor"}], "formation_energy_with_fermi_level_at_valence_band_top_eV": {"+3": -1.74, "+2": -1.37, "+1": -0.8, "0": 0.95}, "formation_energy_with_fermi_level_in_mid_gap_eV": 0.08, "growth_for_these_energies": {"favours_the_defect": "most", "chemical_potentials_from_elements_at_0_K_eV": {"N": -2.69}, "in_equilibrium_with": ["solid HfN from OQMD", "solid HfS from the Materials Project"]}, "opposite_growth": {"chemical_potentials_from_elements_at_0_K_eV": {"N": -1.03}, "in_equilibrium_with": ["N₂ gas at 1000 K and 1 bar"], "adds_to_formation_energy_eV": 1.66}, "unpaired_electrons": {"+3": 0, "+2": 1, "+1": 0}, "capture_of_a_carrier": {"charge_before": 2, "captures": "electron", "zero_phonon_line_eV": 1.19, "relaxation_energy_eV": 0.52, "mean_phonon_energy_meV": 37, "huang_rhys_factor": 14.1, "classical_barrier_to_nonradiative_capture_eV": 0.22, "emission_peak_if_radiative_eV": 0.68, "emission_width_at_300_K_eV": 0.42}}, "structure": {"cell": {"a": 3.579, "c": 6.418}, "sites": [["Hf", "2d", "1/3", "2/3", 0.2966], ["N", "2d", "1/3", "2/3", 0.6342], ["S", "1a", 0, 0, 0]], "relaxed_in": "r²SCAN", "starting_structure": "a calculated one from the Materials Project"}, "ground_state": {"method": "r²SCAN", "program": "our DFT code", "energy_above_hull_meV_per_atom": 15, "magnetic_order": "none"}, "notes_on_the_results": {"notes": ["Aligned by the mean electrostatic potential, HSE06's valence-band top lies 0.36 eV below r²SCAN's, and its conduction-band bottom 0.21 eV above r²SCAN's, whose gap is 1.20 eV with the supercell's settings. These values leave out spin–orbit coupling, which hardly changes the ground state's gap. Unless it is said below, a deep level stays put while those edges move, so its depth changes by that edge's shift.", "The formation energies and levels are from single points in our DFT code with r²SCAN, at the same k-point, on the structures that VASP relaxed: the perfect cell's and the defect's at charges of +3, +2 and +1. The elements' energies are our DFT code's too, as the chemical potentials are. The structures, the spins, the orbitals that decide which states count, the band masses and the relaxation that follows a capture are VASP's. So are r²SCAN's own gap and band edges above.", "The level (+1/0) is shallow: no supercell had that charge, and a hydrogen-like model with a calculated band mass of 0.44 free-electron masses binds it by roughly 0.012 eV.", "At a charge of +3, its 4 nearest Hf (at first 2.11 to 2.17 Å away) move about 0.25 Å outwards. At a charge of +2, with one unpaired electron and 63% of the atoms' spin on three Hf, its 4 nearest Hf (at first 2.11 to 2.17 Å away) move about 0.15 Å outwards. At a charge of +1, its 4 nearest Hf (at first 2.11 to 2.17 Å away) move about 0.05 Å outwards.", "At a charge of +2 the defect can capture an electron from the conduction-band bottom, which frees 1.19 eV. The atoms then move, by 2.6 amu^½ Å in mass-weighted distance, and give 0.52 eV to phonons, so the emission peaks at 0.68 eV. Of that relaxation, 0.19 eV is the correction for the cell's size, mostly for the ions' polarisation beyond it. The motion and its forces are only those within the cell. By the forces that set off that motion, the phonons' mean energy is 37 meV, and so the Huang–Rhys factor is 14. That makes the band 0.32 eV wide at half its height in the cold, and 0.42 eV at 300 K. The two states' parabolas cross 0.22 eV up, which is the classical barrier to capture without light. Any error in HSE06's gap passes into these energies. Stiff modes rule the phonons' mean energy, so the Huang–Rhys factor is a lower bound. In our tests in GaN, this method's emission peaks were 0.15 to 0.9 eV too low.", "No run was made at a charge of 0, so a deeper state there isn't ruled out. No run was made at a negative charge, since the search stops where PBEsol shows no level of the defect's own for more electrons, so such a state isn't ruled out. No search was made for a distortion that traps its electron on the host's atoms, and one so light is taken to stay free.", "N₂ is taken as no richer than at 1000 K and 1 bar, and all else is at 0 K. With the Fermi level less than 0.80 eV above the valence-band top its energy is below zero, so it would form until it had pushed the Fermi level back.", "The charge +2 is stable by only 0.11 eV, which is within this method's error, so it may not be stable at all.", "The remaining notes are on the crystal's structure and ground state.", "The crystal lies 15 meV per atom above another structure of this formula, one built by analogy with a form of Zr₂N₂S, in space group P6_3/mmc."]}, "run_times": {"this_property": ["Our DFT code, r²SCAN single point (5 atoms, 196 k-points): 5 s on 4 vCPUs (AMD EPYC).", "Our DFT code, HSE06 single point (5 atoms, 243 k-points): 13 s on 16 vCPUs (AMD EPYC).", "Our DFT code, r²SCAN single point with band energies (5 atoms, 320 k-points, bands at 4 k-points): 5 s on 4 vCPUs (AMD EPYC).", "Our DFT code, r²SCAN DFPT Γ-point phonons, permittivity and Born charges with their ground state (5 atoms, 243 k-points, further k-points of its own for the field's response): 32 s on 4 vCPUs (AMD EPYC).", "pydefect, finite-size charge corrections, 10 runs: 2 to 3 s each on 4 vCPUs (AMD EPYC), summing to 24 s.", "Our DFT code, r²SCAN single point, 4 runs (1 k-point): from 22 s (59 atoms, charged cell) to 54 s (60 atoms) on 4 vCPUs (Intel Xeon), summing to 2.5 min.", "Its runs, timed or not, include those on the perfect crystal, and any on an element, but not those behind its hull of competing phases."]}}